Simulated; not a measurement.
{"formula": "ScNbCo2Bi2", "space_group": "Pmn2_1", "property": "elastic stiffness", "method": {"name": "r²SCAN, from the stresses under strains of about 1% with the atoms relaxed, at 0 K", "program": "dft", "known_error": "In our tests of r²SCAN on semiconductors and insulators without moments, the bulk modulus was typically 6% from the measured one (167 crystals), and the shear modulus 4%, mostly too high (57)."}, "notes": ["The constants are the independent ones, in Voigt's notation, with x along a and y in the plane of a and b.", "The first three moduli are a polycrystal's, as Hill's means of Reuss's and Voigt's bounds, and they give the sound speeds and the Debye temperature. The hydrostatic bulk modulus is a single crystal's, in the limit of zero pressure. The minimum conductivity is Cahill's estimate of what vibrations alone would carry in the same solid fully disordered, at high temperature, and isn't the crystal's.", "An elastically stable crystal can still have unstable vibrations.", "The values leave out spin–orbit coupling.", "The remaining notes are on the crystal's structure and ground state.", "r²SCAN puts the magnetic metals Cr, Fe and Co too low in energy beside many of their compounds, so one that has been made can seem unstable, most of all where that element is among its competing phases."], "caution": "The crystal's structure or ground state is in some doubt; see the notes after the results.", "structure": {"cell": {"a": 4.323, "b": 8.624, "c": 6.109}, "sites": [["Sc", "2a", 0, 0.1251, 0], ["Nb", "2a", 0, 0.6251, 0.0271], ["Co", "2a", 0, 0.3864, 0.2817], ["Co", "2a", 0, 0.8574, 0.2451], ["Bi", "2a", 0, 0.1213, 0.5], ["Bi", "2a", 0, 0.6283, 0.5297]], "relaxed_in": "r²SCAN", "starting_structure": "a calculated one from the Open Quantum Materials Database"}, "values": {"bulk_modulus_GPa": 125, "shear_modulus_GPa": 67.5, "young_modulus_GPa": 172, "poisson_ratio": 0.27, "elastically_stable": true, "elastic_constants_GPa": {"C11": 211, "C12": 98.0, "C13": 66.1, "C22": 209, "C23": 68.0, "C33": 243, "C44": 58.5, "C55": 55.6, "C66": 87.1}, "density_g_per_cm3": 9.82, "hydrostatic_bulk_modulus_GPa": 125, "bulk_modulus_bounds_GPa": [125, 125], "shear_modulus_bounds_GPa": [65.9, 69.0], "universal_anisotropy_index": 0.23, "bulk_over_shear_modulus": 1.86, "young_moduli_along_x_y_z_GPa": [160, 157, 214], "linear_compressibilities_along_x_y_z_per_TPa": [2.67, 2.67, 2.64], "longitudinal_sound_speed_km_per_s": 4.68, "transverse_sound_speed_km_per_s": 2.62, "mean_sound_speed_km_per_s": 2.92, "debye_temperature_K": 326, "minimum_lattice_thermal_conductivity_W_per_m_K": 0.78}, "ground_state": {"method": "r²SCAN", "program": "dft", "energy_above_hull_meV_per_atom": 57, "magnetic_order": "none"}, "notes_on_the_results": {"notes": ["The remaining notes are on the crystal's structure and ground state.", "Spin–orbit coupling narrows the gap in r²SCAN little, if at all. In our tests on such compounds of Pb, Bi or Po, that gap was typically 20 to 30% narrower than HSE06's, which may itself be too wide."]}, "run_times": {"this_property": ["r²SCAN relaxation in a fixed cell for the elastic constants, 6 runs (12 atoms, 240 k-points, 4 steps): 41 to 51 s each on 16 vCPUs (AMD EPYC), summing to 4.7 min."]}}